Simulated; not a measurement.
{"formula": "Er2(SeO3)3", "space_group": "P-1", "property": "relaxed structure and formation energy", "method": {"name": "r²SCAN", "program": "our DFT code", "known_error": "On compounds of trivalent lanthanides with 4f in the core in our tests, it missed measured volumes by 1.5% and five formation enthalpies by 0.1 eV per atom on average. Its competing phases and elements may have used any of our builds. Put on one zero, their energies agreed within 0.13 meV per atom in nine of ten, but about one magnetic run in fifty ended in another state."}, "notes": ["A learned potential took the relaxation's first steps, and DFT finished it. No distortion of lower symmetry was looked for, except any that an order of spins or orbitals brings, so the crystal may be unstable against one.", "The hull is built from a list of measured and predicted phases of these elements, in the same method. Most of those were relaxed by a learned potential and then loosely by DFT, which in a few left the potential's cell as it was.", "A label such as Er1 counts that element's sites, in the structure's order.", "Our list of phases has no other structure of this formula, so none was compared.", "Er is calculated as trivalent, with its 4f electrons held in the core, so their moment and levels are left out. Its PAW file is pslibrary's, regenerated with an added f projector that was set by agreement with VASP.", "Holding 4f in the core leaves false steps in formation energy from one lanthanide to the next. In our tests against measurement, and relative to La₂O₃, the sesquioxides in plain r²SCAN are bound too weakly by 0.4 eV for each Pr, 0.25 for Nd and 0.1 for Sm, and too strongly by up to 0.1 for Tb to Er and 0.2 for Tm. Gd's and Lu's, with 4f in the valence, are 0.15 and 0.2 too weak on that scale. The steps are smaller in alloys. The energy above the hull mostly cancels these steps. A frozen 4f shell overstates the lanthanides' contraction. In our r²SCAN tests against measured cells, insulators' volumes were typically 2% too large with Pr or Nd and 1 to 2% too small with Dy to Tm, against 0.5% too large with Y, La or Lu.", "The gap in r²SCAN is usually too narrow, but the 4f levels that are left out, above all Pr's and Tb's, can really lie inside a wide gap, and make the real one narrower still."], "structure": {"cell": {"a": 6.954, "b": 8.012, "c": 8.899, "alpha": 71.43, "beta": 70.02, "gamma": 66.15}, "sites": [["Er", "2i", 0.1652, 0.2739, 0.4099], ["Er", "2i", 0.2419, 0.7376, 0.7953], ["Se", "2i", 0.0733, 0.2235, 0.8027], ["Se", "2i", 0.3531, 0.2514, 0.0343], ["Se", "2i", 0.3869, 0.7624, 0.4105], ["O", "2i", 0.0176, 0.5941, 0.3498], ["O", "2i", 0.0919, 0.2886, 0.1513], ["O", "2i", 0.1387, 0.0572, 0.694], ["O", "2i", 0.15, 0.7938, 0.0501], ["O", "2i", 0.1559, 0.7497, 0.5604], ["O", "2i", 0.3294, 0.4378, 0.8809], ["O", "2i", 0.3427, 0.9904, 0.3461], ["O", "2i", 0.4327, 0.3085, 0.1679], ["O", "2i", 0.4651, 0.2936, 0.4486]], "relaxed_in": "r²SCAN", "before_relaxation": {"source": "a measured one from the Crystallography Open Database", "space_group": "P-1", "cell": {"a": 6.982, "b": 8.006, "c": 8.95, "alpha": 71.38, "beta": 70.13, "gamma": 65.87}, "sites": [["Er", "2i", 0.1667, 0.2706, 0.4107], ["Er", "2i", 0.2408, 0.7358, 0.799], ["Se", "2i", 0.0718, 0.2244, 0.8015], ["Se", "2i", 0.3541, 0.2474, 0.0345], ["Se", "2i", 0.3871, 0.7571, 0.4139], ["O", "2i", 0.0162, 0.5947, 0.35], ["O", "2i", 0.0946, 0.287, 0.1481], ["O", "2i", 0.1407, 0.0571, 0.6942], ["O", "2i", 0.1518, 0.7912, 0.0537], ["O", "2i", 0.1591, 0.746, 0.5623], ["O", "2i", 0.333, 0.4303, 0.8822], ["O", "2i", 0.3426, 0.9857, 0.3446], ["O", "2i", 0.4338, 0.3048, 0.1674], ["O", "2i", 0.4654, 0.2968, 0.4462]]}}, "values": {"formation_energy_eV_per_atom": -2.063, "energy_above_hull_meV_per_atom": 0, "band_gap_eV": 4.49, "gap_is_direct": false, "least_direct_gap_eV": 4.51, "density_g_per_cm3": 5.7, "volume_Å3_per_atom": 14.88, "magnetic_order_without_4f_moments": "none", "dimensions_of_bonding": 3, "is_polar": false, "nearest_neighbours_Å": {"Se–O": 1.66, "Er–O": 2.17}, "neighbours": {"Er1": "8 O at 2.24 to 2.57 Å", "Er2": "7 O at 2.17 to 2.42 Å [distorted ErO₇ pentagonal bipyramid]", "Se1, Se2 and Se3": "3 O at 1.66 to 1.73 Å [SeO₃ trigonal pyramid]", "O1, O2, O3, O5, O8 and O9": "1 Se at 1.71 to 1.73 Å and 2 Er at 2.24 to 2.57 Å", "O4, O6 and O7": "1 Se at 1.66 to 1.68 Å and 1 Er at 2.17 to 2.28 Å"}, "shortest_distances_of_other_pairs_Å": {"Er–Er": 3.87}, "lowest_mixture_of_other_formulas": [{"formula": "Er(SeO3)2", "space_group": "P2_1/c", "share_of_atoms": 0.643, "formation_energy_eV_per_atom": -1.65, "structure_is_by_analogy": true}, {"formula": "Er2SeO6", "space_group": "P2_12_12_1", "share_of_atoms": 0.321, "formation_energy_eV_per_atom": -2.582, "structure_is_by_analogy": true}, {"formula": "Se", "share_of_atoms": 0.036}], "energy_above_that_mixture_meV_per_atom": -172}, "measured": ["Measured at an unlisted temperature: a = 6.982 Å, b = 8.006 Å, c = 8.950 Å, α = 71.38°, β = 70.13° and γ = 65.87° (Krügermann and Wickleder, Journal of Solid State Chemistry 167, 113, 2002; COD 1537093). The relaxed volume is 0.7% smaller. In the measured cell, the relaxed fractional coordinates put every atom within 0.06 Å of its measured place.", "Measured: volume 14.99 Å³/atom (diffraction)."], "notes_on_the_results": {"notes": ["Through its 8 O, Er1 shares edges with 3 Er and 2 Se, and corners with 1 Er and 4 Se. Through its 7 O, Er2 shares edges with 2 Er and 1 Se, and corners with 1 Er and 5 Se. Through its 3 O, each Se shares an edge with 1 Er, and corners with 3 Er.", "The formation energy is relative to hcp Er (taken without spin, though weak 5d moments would lower that metal by about 20 meV per atom in r²SCAN with 4f frozen), trigonal Se and O₂ molecules.", "The relaxed crystal is itself among the listed phases, one from the Materials Project, and the Materials Project or the COD lists a sample in its space group.", "No moments survive from a start with parallel spins.", "The band gap is indirect, from a point near k = (0.14, 0.1, −0.29) to the zone-boundary point k = (0, 0, 0.5). At their nearest, the two edges' k-points lie 0.17 Å⁻¹ apart. The least direct gap lies at the zone-boundary point k = (0, 0, 0.5). Here k is in the reciprocal axes of the conventional cell."]}, "run_times": {"relaxation_and_ground_state": ["The learned potential PET-OMat, first guess at the structure, which DFT may not use (28 atoms): 11 s on 4 vCPUs (AMD EPYC).", "Our DFT code, r²SCAN single point, 2 runs (28 atoms): 10 s (24 k-points, spin-polarised) and 24 s (96 k-points) on 16 vCPUs (AMD EPYC).", "Our DFT code, r²SCAN relaxation (28 atoms, 24 k-points, 8 steps): 26 s on 16 vCPUs (AMD EPYC).", "Our DFT code, r²SCAN single point with band energies, 2 runs (28 atoms, 24 k-points): 11 s (bands at 22 k-points) and 22 s (bands at 105 k-points) on 16 vCPUs (AMD EPYC).", "Together these used 26 vCPU-minutes."]}}